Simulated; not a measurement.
{"film": "amorphous TeO₂", "guest": "Ni", "method": "Plane-wave PAW DFT in our DFT code, at Γ, in fixed periodic cells with one added atom of the guest. Many starts were proposed by a learned potential, and r²SCAN found every structure here, with a cutoff of 330 eV, coarse grids and a held total spin. Energies are single points at those structures, with a free spin and the program's search for lower electronic states, in r²SCAN, r²SCAN+rVV10 and PBEsol at 570 eV, and in HSE06 and DD-PBE0 at 510 eV. (The cutoffs are smooth, and the program's warnings quote their upper ends, 10% higher.) Another method may prefer another site, spin or path than r²SCAN's. DD-PBE0 is PBE0 with 1/ε∞ of exact exchange, here 0.22. A full shell with a wide gap was tested for a magnetic state only in r²SCAN. There is no spin–orbit coupling, and no thermal or zero-point term. A cell's highest filled and lowest empty Kohn–Sham levels are given where they lie at the guest, shifted for its images, which can put them outside the gap.", "cells": "The film is modelled by 6 periodic cells, with no surface, which were chosen from 8 for a low energy and a wide gap. First the learned potential PET-MAD-S 1.6 quenched them from the melt at a median rate of about 50 K/ps, with springs to keep hot anions from pairing. r²SCAN, in an earlier build of our DFT code, then aged each by keeping whichever of over 100 local disturbances lowered it, and r²SCAN+rVV10 relaxed it to zero stress. This record uses 2 of them.", "check_against_measurements": "We found no measured energy of solution or charge level to check these against. Ten ions' bonds in silica, two silicate glasses and As₂Se₃ were a mean of 3.7% from those in X-ray absorption, and mostly too long, which missed our mark of 3%. The measured ions have compensating charges nearby, which these lack, and six are in a glass of another composition.", "known_errors": "Cells scatter by a median 0.14 eV, and in 10 trials another seed's first search moved the stablest energy by a mean of 0.15 eV (each about 6% of a typical one), and at worst by 0.65 eV. In cells four times as large, 9 energies at charge +1 moved by a mean of 0.02 eV (about 1%), 16 at +2 by 0.10 eV (2%), and 10 at higher charges by 0.25 eV (5%), and at worst by 0.53 eV. About a tenth of charged sites have a potential that is centred away from the guest, and can be further off. VASP's r²SCAN, at the same structures, differed from 21 energies of solution by a mean of 0.04 eV (1.5%). A search twice as hard found a site over 0.1 eV lower for 16 of 81 charges, and ended that much higher for 3. Real films have rarer and deeper sites, and other defects, than a few small cells do, and their density may differ.", "film_alone": {"atoms_in_a_cell": {"O": 68, "Te": 34}, "density_g_per_cm3": 5.61, "r²SCAN_permittivity_at_Γ_as_a_median_of_three_cells": {"static": 24.56, "optical": 4.49}, "gap_at_Γ_eV": {"r²SCAN": 3.12, "r²SCAN+rVV10": 3.09, "PBEsol": 2.74, "HSE06": 3.91, "DD-PBE0": 4.42}}, "definitions": "An energy of solution is that of moving one atom from its own crystal (ferromagnetic fcc Ni, relaxed in each semilocal method on a dense mesh), or from the vacuum, to the lowest site found in a cell. Any electrons go to or from the middle of that method's gap. A real contact sets another Fermi level, and each eV higher adds the charge × 1 eV, so a negative energy needn't mean that the metal dissolves. A charge is the whole cell's, and needn't be the guest's oxidation state. Its images are corrected by Kumagai and Oba's scheme. Charges from −1 to +3 were tried. A learned potential relaxed over 100 starts in a cell, in its voids and its bonds, and at each charge r²SCAN relaxed the lowest few and some others. In cell 1 r²SCAN also started from low sites found there for Mo, Ru and Co. In cell 2 r²SCAN also started from low sites found there for W, Co and Ru. The guest replaces no atom, so a slow reaction with the film could end lower. A charge has values only if r²SCAN leaves no loose electron, hole or spin in the film in at least half of the cells, though the film's own bonds may take up or give a pair of electrons. A level under 0 or over the gap lies in a band. Two of the film's atoms count as bonded up to 0.33 Å over their covalent radii's sum, unless both are Si, Ge, B or P and they share two or more N, O or C neighbours. A bond is listed as broken or made only if their distance also changes by over 0.5 Å, and a metal's contacts with metals, Si or Ge aren't listed.", "stablest_charge_at_mid-gap": {"r²SCAN": "+2", "r²SCAN+rVV10": "+2", "PBEsol": "+1", "HSE06": "+2", "DD-PBE0": "+2"}, "its_mean_energy_of_solution_eV": {"from_the_free_atom": {"r²SCAN": -4.82, "r²SCAN+rVV10": -5.17, "PBEsol": -4.87, "HSE06": -4.5, "DD-PBE0": -4.43}}, "references'_moments_μB": {"the_free_atom": 2.0, "an_atom_of_its_crystal": {"r²SCAN": 0.7, "r²SCAN+rVV10": 0.7, "PBEsol": 0.6}}, "mean_charge_levels_over_the_valence_edge_eV": {"r²SCAN": {"+3/+2": 0.24, "+2/0": 1.67, "0/−1": 2.28}, "r²SCAN+rVV10": {"+3/+2": 0.24, "+2/0": 1.66, "0/−1": 2.26}, "PBEsol": {"+3/+2": 0.34, "+2/+1": 1.26, "+1/0": 1.55, "0/−1": 1.98}, "HSE06": {"+3/+2": 0.48, "+2/0": 2.22, "0/−1": 3.02}, "DD-PBE0": {"+3/+2": 0.76, "+2/0": 2.46, "0/−1": 3.21}}, "methods_agree_on": {"the_stablest_charge": false, "the_sign_from_its_crystal": false, "the_sign_from_the_free_atom": true}, "by_charge": {"0": {"mean_from_its_crystal_eV": {"r²SCAN": -0.02, "r²SCAN+rVV10": -0.1, "PBEsol": 0.78}, "mean_from_the_free_atom_eV": {"r²SCAN": -4.61, "r²SCAN+rVV10": -4.94, "PBEsol": -4.68, "HSE06": -3.96, "DD-PBE0": -3.93}, "r²SCAN_lowest_sites": {"cell 1": {"film's_bonds_changed": {"broken": {"Te–O": 4}, "made": {"Te–O": 4}}, "neighbours_Å": "O 1.96, O 1.97, O 2.02, O 2.08, O 2.35, Te 2.60", "guest's_Bader_charge_e": 1.17, "cell's_moment_μB": 2.0, "guest's_Hirshfeld_moment_μB": 1.57, "highest_filled_level": {"over_the_film's_valence_edge_eV": 0.97, "share_on_the_guest": 0.19}}, "cell 2": {"film's_bonds_changed": {"broken": {"Te–O": 5}, "made": {"Te–O": 5}}, "neighbours_Å": "O 1.93, O 1.93, O 1.98, O 2.15, Te 2.58", "guest's_Bader_charge_e": 1.09, "cell's_moment_μB": 2.0, "guest's_Hirshfeld_moment_μB": 1.55, "highest_filled_level": {"over_the_film's_valence_edge_eV": 1.17, "share_on_the_guest": 0.22}, "lowest_empty_level": {"over_the_film's_valence_edge_eV": 2.85, "share_on_the_guest": 0.65}}}}, "+2": {"mean_from_the_free_atom_eV": {"r²SCAN": -4.82, "r²SCAN+rVV10": -5.17, "PBEsol": -4.75, "HSE06": -4.5, "DD-PBE0": -4.43}, "r²SCAN_lowest_sites": {"cell 1": {"charge_correction_in_that_eV": 0.16, "film's_bonds_changed": {"broken": {"Te–O": 3}, "made": {"Te–O": 3}}, "neighbours_Å": "O 1.93, O 1.94, O 1.94, O 1.97", "guest's_Bader_charge_e": 1.28, "cell's_moment_μB": 2.0, "guest's_Hirshfeld_moment_μB": 1.65, "highest_filled_level": {"over_the_film's_valence_edge_eV": -0.07, "share_on_the_guest": 0.52}, "lowest_empty_level": {"over_the_film's_valence_edge_eV": 2.24, "share_on_the_guest": 0.7}}, "cell 2": {"charge_correction_in_that_eV": 0.2, "film's_bonds_changed": {"broken": {"Te–O": 4}, "made": {"Te–O": 2}}, "neighbours_Å": "O 1.96, O 2.05, O 2.06, O 2.06, O 2.08, O 2.14", "guest's_Bader_charge_e": 1.34, "cell's_moment_μB": 2.0, "guest's_Hirshfeld_moment_μB": 1.65, "highest_filled_level": {"over_the_film's_valence_edge_eV": -0.17, "share_on_the_guest": 0.25}}}}}, "doubts": ["Some of these results are doubtful; see the notes after them."], "notes_on_the_results": {"doubts": ["At charge −1 in cell 1, the program questions the state or energy in PBEsol (changed_orbitals).", "At charge +3 in cell 1, in r²SCAN, r²SCAN+rVV10 and PBEsol, a hole lies in the film, or in a new bond between its anions.", "At charge +3 in cell 1, in HSE06 and DD-PBE0, much of the spin lies in the film, away from the guest.", "At charge +3, the cells' sites rank quite differently in PBEsol than in r²SCAN, so the mean there is probably too high, and its levels unsure."]}, "run_times": ["the guest's starting places, by geometry alone, 2 runs: 4 s each on 4 vCPUs (AMD EPYC 9755).", "relaxations with a learned potential, and not DFT, 20 runs (103 atoms): 7 to 17 s each on one shared H100.", "relaxations at each charge, in r²SCAN at the searches' cutoff, in our DFT code, 2 runs (103 atoms): 240 to 278 s each on one H100.", "relaxations at each charge, in r²SCAN at the searches' cutoff, in our DFT code, 11 runs (103 atoms): 897 to 2,808 s each on 4 vCPUs (AMD EPYC 9755).", "relaxations of the film with the guest taken out, in r²SCAN at the searches' cutoff, in our DFT code, 7 runs (102 atoms): 209 to 979 s each on 4 vCPUs (AMD EPYC 9755).", "single points in r²SCAN, then r²SCAN+rVV10, then PBEsol, with the search for lower states, in our DFT code, 12 runs (102 to 103 atoms): 82 to 524 s each on 8 vCPUs (AMD EPYC, AMD EPYC 9755).", "single points in HSE06, then DD-PBE0, with the search for lower states, in our DFT code, 2 runs (102 atoms): 13 to 18 s each on one H200.", "single points in r²SCAN, with the search for lower states, in our DFT code, 6 runs (102 atoms): 66 to 174 s each on 8 vCPUs (AMD EPYC 9755).", "single points in HSE06, then DD-PBE0, with the search for lower states, in our DFT code, 10 runs (103 atoms): 27 to 53 s each on one H100.", "the free atom in r²SCAN, in our DFT code (1 atoms): 366 s on 8 vCPUs (AMD EPYC).", "the free atom in r²SCAN+rVV10, in our DFT code (1 atoms): 402 s on 8 vCPUs (AMD EPYC).", "the free atom in PBEsol, in our DFT code (1 atoms): 344 s on 8 vCPUs (AMD EPYC).", "the free atom in HSE06, in our DFT code (1 atoms): 171 s on 8 vCPUs (AMD EPYC).", "the free atom in DD-PBE0, in our DFT code (1 atoms): 444 s on 8 vCPUs (Intel Xeon).", "the guest's own crystal, relaxed in r²SCAN, in our DFT code (1 atoms): 9 s on 8 vCPUs (AMD EPYC).", "the guest's own crystal, relaxed in r²SCAN+rVV10, in our DFT code (1 atoms): 8 s on 8 vCPUs (AMD EPYC).", "the guest's own crystal, relaxed in PBEsol, in our DFT code (1 atoms): 8 s on 8 vCPUs (AMD EPYC)."]}